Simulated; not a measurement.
{"material": "amorphous Si₈₇Al₁₃ oxide", "family": "silicate glasses and oxynitrides", "design": {"base": "Si", "second": "Al", "second_percent": 13, "third": null, "third_percent": 0, "fourth": null, "fourth_percent": 0, "nitrogen": 0}, "nominal_atomic_percent": {"Al": 4.43, "O": 65.93, "Si": 29.64}, "method": "One cell of this glass, which learned potentials quenched from the melt and DFT then relaxed. One cell's values scatter about the glass's. Springs kept the hot anions from pairing. So fast a quench leaves more disorder than a real glass has, and the composition may really crystallise or unmix. VASP then calculated the cells in r²SCAN+rVV10 at one k-point, without spin. A cell counts as relaxed if no force is over 0.15 eV/Å. A learned potential proposes how the ions follow a strain or a field, and directions in which it slides are pinned. That can leave one cell's modulus a fifth too high. The moduli are Voigt's averages, an upper bound. Neighbours are counted within 1.32 times the cation's usual distance to its three nearest anions, and their means are over the cations. The mean bond length averages each kind of bond's median. The formation energy is from the elements' crystals and molecules, whose runs had their own cutoff and k-meshes, with no correction. The electrons' responses are plain r²SCAN's. The spectrum is of independent electrons on a finer mesh, with the empty bands raised by HSE06's shift. Tauc's line is fitted where α is 30,000 to 200,000 per cm, and no gap is given where it ends well below the cells' lowest transitions. The index is at 633 nm, from ε∞ in a finite field, with that spectrum's dispersion.", "check_against_measurements": {"summary": "Against measurements on dense films and bulk glasses of oxides and oxynitrides, this method's mean error, and its root-mean-square error in a change, were: density 1% low and 5% (45 cases); Young's modulus 18% low and 21% (29 cases); index 1% high and 3% (34 cases); dielectric constant κ 3% low and 37% (76 cases); Tauc gap 13% low and 23% (31 cases, and 1 with no value). Over amorphous materials of all sorts, they were 1% high and 2% for 50 bond lengths, and 1% high and 13% for 53 coordination numbers. No formation energy or thermal conductivity was compared.", "properties": {"density": {"bar": "met", "least_change_taken_as_resolved": "12%"}, "Young's modulus": {"bar": "missed, with an error in a change of 21% (23% among films), against a bar of 11% and 64% for predicting no change", "least_change_taken_as_resolved": "26%"}, "refractive index": {"bar": "missed, with an error in a change of 4.1% among films, against a bar of 3.5% and 19% for predicting no change", "least_change_taken_as_resolved": "7%"}, "dielectric constant κ": {"bar": "missed, with an error in a change of 37% (45% among films), against a bar of 15% and 90% for predicting no change", "least_change_taken_as_resolved": "57%"}, "Tauc gap": {"bar": "missed, with an error in a change of 23%, against a bar of 9% and 39% for predicting no change", "least_change_taken_as_resolved": "26%"}, "mean bond length": {"bar": "missed, with an error in a change of 2.7% among films, against a bar of 2% and 22% for predicting no change", "least_change_taken_as_resolved": "4%"}, "mean coordination number": {"bar": "missed, with an error in a change of 13% (15% among films), against a bar of 10% and 69% for predicting no change", "least_change_taken_as_resolved": "17%"}}}, "atoms_in_the_cell": {"Al": 4, "O": 66, "Si": 30}, "density_g_per_cm3": 2.155, "youngs_modulus_gpa": 65.072, "mean_coordination": 4.0, "mean_bond_length_angstrom": 1.632, "formation_energy_ev_per_atom": -2.986, "bulk_modulus_gpa": 33.831, "shear_modulus_gpa": 27.587, "failures": [], "structure_from_the_learned_potential": {"cubic_cell_side_angstrom": 11.587, "positions_angstrom": {"Al": [[8.152, 4.633, 2.285], [10.608, 4.111, 8.487], [8.451, 1.3, 7.625], [4.925, 6.487, 11.214]], "O": [[8.309, 6.398, 1.518], [4.085, 9.614, 6.47], [7.591, 10.917, 3.846], [0.742, 3.526, 0.67], [1.11, 4.288, 5.197], [9.507, 5.397, 8.221], [8.37, 6.527, 10.444], [2.554, 0.978, 9.347], [5.218, 3.435, 5.977], [4.708, 0.487, 0.439], [1.255, 10.381, 10.007], [6.485, 2.269, 11.325], [8.483, 0.592, 9.158], [3.002, 4.918, 6.788], [4.693, 3.892, 8.521], [8.433, 5.58, 3.764], [8.342, 8.73, 0.458], [3.583, 6.348, 0.631], [1.259, 7.115, 1.506], [6.761, 1.95, 4.183], [9.856, 0.136, 6.737], [10.804, 5.791, 0.608], [10.868, 4.015, 10.18], [8.307, 9.555, 9.412], [9.909, 9.996, 4.737], [7.001, 0.823, 1.803], [6.629, 4.149, 1.676], [9.926, 2.447, 7.691], [4.859, 6.454, 9.456], [4.679, 1.008, 5.369], [2.256, 8.129, 10.855], [3.614, 9.487, 9.098], [0.133, 0.572, 8.42], [6.071, 9.382, 8.121], [0.881, 6.666, 6.44], [1.385, 5.646, 10.86], [4.311, 3.001, 1.038], [3.208, 2.29, 7.219], [10.893, 9.015, 6.948], [4.125, 1.07, 2.846], [11.099, 1.414, 1.607], [6.22, 7.363, 0.247], [2.295, 2.048, 4.389], [7.003, 11.214, 11.037], [8.217, 8.332, 3.54], [4.665, 0.066, 8.076], [9.576, 10.201, 2.191], [9.645, 10.8, 11.202], [7.806, 7.384, 8.017], [2.194, 1.366, 1.121], [2.315, 11.414, 6.988], [10.902, 8.541, 0.583], [9.15, 1.299, 3.369], [11.317, 2.763, 3.735], [0.423, 1.224, 10.846], [9.402, 3.496, 2.009], [1.373, 8.323, 8.37], [1.592, 9.116, 5.803], [2.846, 11.008, 4.472], [7.039, 1.611, 6.733], [5.517, 4.679, 10.957], [0.537, 4.347, 7.716], [7.035, 4.978, 8.77], [8.317, 9.668, 6.806], [0.351, 1.8, 6.044], [10.459, 7.191, 2.816]], "Si": [[0.894, 2.741, 4.821], [8.369, 10.974, 10.191], [1.101, 0.364, 9.699], [9.805, 10.041, 6.331], [0.118, 4.72, 11.33], [10.219, 2.286, 2.653], [5.957, 2.013, 5.597], [11.013, 1.277, 7.203], [5.521, 5.007, 9.289], [3.24, 0.833, 7.893], [4.016, 3.684, 7.068], [6.313, 0.757, 0.341], [2.712, 10.26, 5.895], [8.239, 6.076, 8.87], [7.789, 7.257, 0.176], [7.609, 8.964, 8.091], [4.627, 10.014, 7.957], [9.681, 9.595, 0.698], [8.867, 6.937, 3.052], [3.459, 0.917, 4.286], [0.768, 8.226, 6.883], [8.798, 9.861, 3.564], [5.763, 3.507, 0.515], [0.729, 1.913, 0.674], [2.134, 6.787, 0.168], [1.368, 5.099, 6.584], [11.245, 7.152, 1.39], [2.124, 9.077, 9.583], [3.779, 1.492, 1.332], [7.593, 0.872, 3.294]]}}, "structure_relaxed_by_dft": {"cubic_cell_side_angstrom": 11.562, "positions_angstrom": {"Al": [[8.139, 4.62, 2.271], [10.584, 4.097, 8.469], [8.439, 1.309, 7.599], [4.913, 6.469, 11.184]], "O": [[8.284, 6.383, 1.52], [4.088, 9.598, 6.463], [7.557, 10.893, 3.844], [0.719, 3.514, 0.69], [1.108, 4.28, 5.192], [9.5, 5.393, 8.192], [8.359, 6.506, 10.418], [2.535, 0.992, 9.328], [5.203, 3.438, 5.957], [4.698, 0.471, 0.419], [1.254, 10.362, 10.02], [6.475, 2.258, 11.278], [8.478, 0.599, 9.128], [2.997, 4.927, 6.78], [4.68, 3.871, 8.506], [8.431, 5.546, 3.76], [8.339, 8.711, 0.451], [3.58, 6.296, 0.634], [1.266, 7.083, 1.523], [6.727, 1.957, 4.154], [9.823, 0.147, 6.718], [10.769, 5.781, 0.623], [10.82, 4.004, 10.167], [8.334, 9.534, 9.376], [9.892, 9.986, 4.723], [6.994, 0.819, 1.783], [6.615, 4.134, 1.671], [9.908, 2.451, 7.679], [4.842, 6.441, 9.429], [4.664, 1.004, 5.359], [2.266, 8.097, 10.843], [3.607, 9.485, 9.094], [0.125, 0.545, 8.397], [6.066, 9.382, 8.138], [0.853, 6.649, 6.45], [1.369, 5.625, 10.844], [4.3, 2.986, 1.012], [3.181, 2.298, 7.192], [10.862, 9.007, 6.944], [4.123, 1.065, 2.828], [11.075, 1.385, 1.621], [6.205, 7.356, 0.23], [2.292, 2.044, 4.366], [7.001, 11.174, 11.0], [8.194, 8.313, 3.544], [4.657, 0.087, 8.061], [9.545, 10.189, 2.185], [9.648, 10.788, 11.173], [7.785, 7.371, 7.991], [2.185, 1.356, 1.108], [2.308, 11.388, 6.971], [10.899, 8.529, 0.586], [9.121, 1.299, 3.38], [11.284, 2.766, 3.729], [0.4, 1.233, 10.818], [9.383, 3.479, 1.984], [1.365, 8.317, 8.367], [1.587, 9.089, 5.797], [2.838, 10.977, 4.453], [7.029, 1.613, 6.706], [5.523, 4.673, 10.927], [0.548, 4.315, 7.714], [7.023, 4.964, 8.737], [8.285, 9.656, 6.775], [0.357, 1.788, 6.029], [10.434, 7.192, 2.82]], "Si": [[0.893, 2.735, 4.807], [8.373, 10.954, 10.159], [1.088, 0.363, 9.685], [9.777, 10.03, 6.316], [0.1, 4.704, 11.318], [10.192, 2.273, 2.651], [5.939, 2.014, 5.578], [10.992, 1.277, 7.189], [5.511, 4.994, 9.26], [3.224, 0.844, 7.875], [4.002, 3.685, 7.049], [6.304, 0.744, 0.322], [2.711, 10.231, 5.878], [8.226, 6.064, 8.841], [7.775, 7.242, 0.173], [7.598, 8.952, 8.071], [4.622, 10.007, 7.951], [9.674, 9.583, 0.695], [8.847, 6.917, 3.06], [3.452, 0.91, 4.266], [0.758, 8.212, 6.883], [8.77, 9.846, 3.558], [5.757, 3.494, 0.503], [0.716, 1.899, 0.68], [2.135, 6.755, 0.18], [1.363, 5.089, 6.581], [11.227, 7.141, 1.4], [2.124, 9.06, 9.583], [3.77, 1.476, 1.314], [7.565, 0.871, 3.283]]}}, "run_times": ["melt and quench on the learned potential PET-MAD-S 1.6 (with VASP's single points, to correct its pressure), 5 runs (97 to 100 atoms): 4,462 to 6,325 s each on 4 vCPUs (AMD EPYC).", "r²SCAN+rVV10 relaxation in VASP, 6 runs (97 to 102 atoms): 259 to 662 s each on 16 vCPUs (AMD EPYC, Intel Xeon).", "r²SCAN response to a field in VASP, 4 runs (97 to 102 atoms): 709 to 1,346 s each on 16 vCPUs (AMD EPYC, Intel Xeon).", "r²SCAN+rVV10 force constants in VASP, 4 runs (97 to 102 atoms): 455 to 784 s each on 16 vCPUs (AMD EPYC).", "r²SCAN+rVV10 elastic constants in VASP, 6 runs (97 to 102 atoms): 612 to 1,342 s each on 16 vCPUs (AMD EPYC, Intel Xeon).", "HSE06 levels in VASP, 4 runs (97 to 102 atoms): 96 to 162 s each on 16 vCPUs (AMD EPYC).", "r²SCAN optical spectrum in VASP, 4 runs (97 to 102 atoms): 371 to 768 s each on 16 vCPUs (AMD EPYC, Intel Xeon).", "r²SCAN response to a field in VASP (again, by damped steps, as the Born charges had missed their sum rule), 3 runs (97 to 102 atoms): 1,264 to 1,522 s each on 16 vCPUs (AMD EPYC).", "melt and quench on the learned potential PET-MAD-S 1.6 (102 atoms): 3,644 s on 4 vCPUs (Intel Xeon)."]}